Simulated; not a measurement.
{"formula": "Rb3LaV2O8", "space_group": "P2_1/m", "property": "refractive index and optical absorption", "method": {"name": "r²SCAN by independent particles, moved to HSE06's gap, without excitons, local fields, phonons or spin–orbit coupling", "program": "dft", "known_error": "In our tests on 54 crystals with direct gaps over 1.2 eV, it missed the refractive index measured below the gap by 3% on average, while Abbe numbers were about a quarter too high, and absorption near the edge was often only half the measured."}, "notes": ["r²SCAN misplaces the f levels of La, so the transitions from or to them are unreliable.", "The onsets share the error of HSE06's gap. In our tests on 35 oxides of early transition metals to which it gave over 4 eV, HSE06's gap was always wider than the measured one, mostly an edge of absorption, by 1.0 eV on average.", "Coordinates of k are in the reciprocal axes of the conventional cell.", "The remaining notes are on the crystal's structure and ground state.", "In a chromate or an alkali metal's vanadate, the gap in r²SCAN can be too wide, as four were by 15 to 23% in our tests."], "caution": "The crystal's structure or ground state is in some doubt; see the notes after the results.", "structure": {"cell": {"a": 7.862, "b": 6.036, "c": 10.146, "beta": 90.55}, "sites": [["Rb", "2e", 0.0054, 0.25, 0.1903], ["Rb", "2e", 0.3047, 0.25, 0.9191], ["Rb", "2e", 0.8647, 0.25, 0.5874], ["La", "2e", 0.508, 0.25, 0.2913], ["V", "2e", 0.3106, 0.25, 0.5751], ["V", "2e", 0.7317, 0.25, 0.9106], ["O", "2e", 0.2185, 0.25, 0.4219], ["O", "2e", 0.5215, 0.25, 0.5437], ["O", "2e", 0.67, 0.25, 0.0727], ["O", "2e", 0.9448, 0.25, 0.9022], ["O", "4f", 0.2568, 0.0156, 0.6619], ["O", "4f", 0.3449, 0.5161, 0.1678]], "relaxed_in": "r²SCAN", "starting_structure": "a guess, made by putting other elements into another crystal's structure, and relaxing or resizing it with learned potentials"}, "values": {"refractive_index_at_long_wavelengths": 1.85, "electronic_permittivity": 3.43, "refractive_index_at_589_nm": 1.89, "refractive_index_at_589_nm_by_polarisation": {"along b": 1.88, "at 17° from a": 1.88, "at 16° from c": 1.9}, "birefringence_at_long_wavelengths": 0.015, "birefringence_at_589_nm": 0.016, "abbe_number": 32, "onset_of_direct_absorption_at_1_per_μm_eV": 5.38, "onset_above_band_gap_eV": 0.05, "onset_of_direct_absorption_at_10_per_μm_eV": 5.49, "direct_absorption_at_589_nm_per_μm": 0, "efficiency_of_an_ideal_solar_cell_0.5_μm_thick_by_direct_absorption_percent": 0.0}, "ground_state": {"method": "r²SCAN", "program": "dft", "energy_above_hull_meV_per_atom": 0, "magnetic_order": "none"}, "notes_on_the_results": {"notes": ["Every transition is moved up by 1.21 eV, which makes the least direct gap 5.38 eV, as in HSE06. The band gap in HSE06 is 5.33 eV, and without phonons nothing is absorbed between the two.", "The transition across r²SCAN's least direct gap, at a point near k = (0.09, 0.21, −0.46), is forbidden or nearly so: its Kane energy 2|p|²/m is under 0.01 eV. The first transition at that point whose mean Kane energy is 1 eV or more lies 0.51 eV higher.", "The polarisations' onsets lie close together: their spread, from where one reaches 1 per μm to where all do, is 0.03 eV.", "Up to 12 eV, the mean ε₂, smoothed by 0.1 eV, has peaks of 4.6 at 5.9 eV, 3.5 at 7.2 eV and 4.9 at 8.6 eV.", "The remaining notes are on the crystal's structure and ground state.", "Learned potentials relaxed some other structures of this formula and put them higher, and DFT didn't calculate them, so one may still be lower."]}, "run_times": {"this_property": ["HSE06 single point with band energies (28 atoms, 12 k-points, bands at 8 k-points): 16 s on 16 vCPUs (AMD EPYC).", "r²SCAN single point with independent-particle optics (28 atoms, 36 k-points, 18-point k-mesh for the optics, 253 bands, k·p interpolation between the k-points): 1.8 min on 4 vCPUs (Intel Xeon).", "r²SCAN single point with independent-particle optics (28 atoms, 36 k-points, 1 k-point for the optics, 97 empty bands): 11 s on 16 vCPUs (AMD EPYC).", "Together these used 14 vCPU-minutes."]}}